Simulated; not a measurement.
{"formula": "LaCuAsF", "space_group": "P4/nmm", "property": "relaxed structure and formation energy", "method": {"name": "r²SCAN", "program": "dft", "known_error": "On compounds other than oxides and halides in our tests, it missed measured formation enthalpies by 0.06 eV per atom and volumes by 1.6% on average. Its competing phases and elements may have used any of our builds. Put on one zero, their energies agreed within 0.13 meV per atom in nine of ten, but about one magnetic run in fifty ended in another state."}, "notes": ["A learned potential took the relaxation's first steps, and DFT finished it. No distortion of lower symmetry was looked for, except any that an order of spins or orbitals brings, so the crystal may be unstable against one.", "The hull is built from a list of measured and predicted phases of these elements, in the same method. Most of those were relaxed by a learned potential and then loosely by DFT, which in a few left the potential's cell as it was.", "In our tests the cohesive energies of 22 transition metals missed by 0.4 eV per atom on average, and a compound carries its elements' errors in proportion.", "The formation energy is relative to double hcp La, fcc Cu, black As (not its usual form) and F₂ molecules.", "Our list of phases has no other structure of this formula, so none was compared.", "r²SCAN puts Cu's and Ag's filled d levels too high, so such a compound's gap is typically 0.6 to 1.1 eV too narrow, and can close."], "caution": "Some of these results are doubtful; see the notes after them.", "structure": {"origin_choice": 2, "cell": {"a": 4.024, "c": 8.615}, "sites": [["La", "2c", 0.25, 0.25, 0.3124], ["Cu", "2a", 0.75, 0.25, 0], ["As", "2c", 0.25, 0.25, 0.829], ["F", "2b", 0.75, 0.25, 0.5]], "relaxed_in": "r²SCAN", "before_relaxation": {"source": "a calculated one from the Alexandria database", "space_group": "P4/nmm", "origin_choice": 2, "cell": {"a": 4.043, "c": 8.622}, "sites": [["La", "2c", 0.25, 0.25, 0.3114], ["Cu", "2a", 0.75, 0.25, 0], ["As", "2c", 0.25, 0.25, 0.8271], ["F", "2b", 0.75, 0.25, 0.5]]}}, "values": {"formation_energy_eV_per_atom": -2.162, "energy_above_hull_meV_per_atom": 0, "cohesive_energy_eV_per_atom": 5.06, "band_gap_eV": 0.0, "states_at_fermi_level_per_eV_per_atom": 0.03, "unenhanced_sommerfeld_coefficient_mJ_per_K2_per_mol_of_atoms": 0.08, "density_g_per_cm3": 7.06, "volume_Å3_per_atom": 17.43, "magnetic_order": "none", "dimensions_of_bonding": 3, "is_polar": false, "nearest_neighbours_Å": {"Cu–As": 2.49, "La–F": 2.58}, "neighbours": {"La": "4 F at 2.58 Å, 4 As at 3.09 Å and 4 Cu at 3.36 Å", "Cu": "4 As at 2.49 Å, 4 Cu at 2.85 Å and 4 La at 3.36 Å [CuAs₄ tetrahedron]", "As": "4 Cu at 2.49 Å and 4 La at 3.09 Å", "F": "4 La at 2.58 Å"}, "lowest_mixture_of_other_formulas": [{"formula": "LaCu2As2", "space_group": "Pnma", "share_of_atoms": 0.417, "formation_energy_eV_per_atom": -0.802, "structure_is_by_analogy": true}, {"formula": "LaF3", "space_group": "P-3c1", "share_of_atoms": 0.333, "formation_energy_eV_per_atom": -4.508, "structure_is_from": "the Materials Project"}, {"formula": "LaAs", "space_group": "Fm-3m", "share_of_atoms": 0.167, "formation_energy_eV_per_atom": -1.838, "structure_is_from": "the Materials Project"}, {"formula": "Cu", "share_of_atoms": 0.083}], "energy_above_that_mixture_meV_per_atom": -19}, "notes_on_the_results": {"notes": ["The states at the Fermi level are averaged over about 0.1 eV. Its bands overlap so little that this average may be what gives it most of them, so they and the Sommerfeld coefficient are only rough.", "Through its 4 As and 4 F, La shares faces with 4 La, edges with 4 La and 4 Cu, and corners with 4 La and 8 Cu. Through its 4 As, Cu shares edges with 4 La and 4 Cu, and corners with 8 La and 4 Cu (Cu–As–Cu 108°).", "The relaxed crystal is itself among the listed phases, one from Alexandria.", "No lower state came from starting with parallel spins.", "It has no gap, as the valence and conduction bands overlap, by at least 0.06 eV."]}, "run_times": {"relaxation_and_ground_state": ["The learned potential PET-MAD, first guess at the structure, which DFT may not use (8 atoms): 12 s on 4 vCPUs (AMD EPYC).", "r²SCAN single point, 5 runs (8 atoms): from 7 s (216 k-points, light settings) to 14 s (576 k-points) on 4 vCPUs (AMD EPYC), summing to 49 s.", "r²SCAN relaxation (8 atoms, 294 k-points, 6 steps): 17 s on 4 vCPUs (AMD EPYC).", "r²SCAN single point with band energies, 2 runs (8 atoms, 294 k-points): 10 s (bands at 13 k-points) and 15 s (bands at 160 k-points) on 4 vCPUs (AMD EPYC).", "r²SCAN single point with band energies (8 atoms, 294 k-points, bands at 486 k-points): 11 s on 16 vCPUs (AMD EPYC).", "Together these used 9.8 vCPU-minutes."]}}